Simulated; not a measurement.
{"formula": "RbPuCl6", "space_group": "P-31c", "property": "a calculation that gave no result", "of": {"calculation": "harmonic phonons", "settings": {"functional": "r2SCAN", "listed": true}}, "method": {"name": "harmonic phonons, for the crystal as relaxed in r²SCAN+rVV10", "program": "dft"}, "notes": ["The remaining notes are on the crystal's structure and ground state.", "A partly filled 5f shell has several states in r²SCAN, and a calculation can end in one that is up to 0.1 eV per atom above the lowest, with another gap and another ranking of the magnetic orders.", "r²SCAN puts the filled 5f levels of plutonium too high and the empty ones too low, so the real gap may be much wider than r²SCAN's, as it was by 1.5 to 2 eV in our tests of three dioxides.", "r²SCAN+rVV10 can choose the wrong magnetic order, or give one to a crystal that really has none."], "caution": "The crystal's structure or ground state is in some doubt; see the notes after the results.", "structure": {"cell": {"a": 6.833, "c": 12.62}, "sites": [["Rb", "2c", "1/3", "2/3", 0.25], ["Pu", "2b", 0, 0, 0], ["Cl", "12i", 0.0806, 0.3332, 0.6139]], "relaxed_in": "r²SCAN+rVV10", "starting_structure": "a calculated one from the Alexandria database"}, "ground_state": {"method": "r²SCAN+rVV10", "program": "dft", "energy_above_hull_meV_per_atom": 60, "magnetic_order": "antiferromagnetic"}, "notes_on_the_results": {"notes": ["It was stopped before it finished.", "The remaining notes are on the crystal's structure and ground state.", "The ground state's moments on plutonium are the spins alone, without the orbital moments that spin–orbit coupling brings. The real moments on plutonium, and their order, may be quite different, or they may vanish."]}, "run_times": {"this_calculation": ["r²SCAN+rVV10 single point, 56 runs (spin-polarised): from 8.5 min (32 atoms, 32 k-points) to 2.3 h (64 atoms, 16 k-points) on 16 vCPUs, summing to 50 h.", "r²SCAN+rVV10 single point (64 atoms, 16 k-points, spin-polarised): 74 min on 32 vCPUs (Intel Xeon).", "r²SCAN+rVV10 single point, with its SCF unconverged, 26 runs (64 atoms, 16 k-points, spin-polarised): 60 min to 2.6 h each on 16 vCPUs, summing to 53 h.", "PBEsol+U single point, 2 runs (32 atoms, 8 k-points, spin-polarised): 1.8 to 9.1 min each on 4 vCPUs (Intel Xeon).", "PBEsol+U single point (32 atoms, 54 k-points, spin-polarised): 84 s on 16 vCPUs (Intel Xeon).", "PBEsol+U search for the lowest filling of the orbitals (32 atoms, 4 k-points, spin-polarised, light settings): 6.1 min on 4 vCPUs (Intel Xeon).", "PBEsol+U relaxation (32 atoms, 8 k-points, spin-polarised, 7 steps): 4.7 min on 16 vCPUs (Intel Xeon).", "PBEsol+U single point with band energies, 2 runs (32 atoms, 54 k-points, spin-polarised): 2.7 min (bands at 58 k-points) and 3.2 min (bands at 53 k-points) on 16 vCPUs (Intel Xeon).", "PBEsol+U DFPT permittivity and Born charges with their ground state (32 atoms, 24 k-points, 32-point k-mesh for the field's response in a reduced basis, spin-polarised): 14 min on 32 vCPUs (Intel Xeon).", "Together these used 1705 vCPU-hours."]}}